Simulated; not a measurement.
{"formula": "ScPtAu2", "space_group": "P4mm", "property": "optical response and colour of a metal", "method": {"name": "r²SCAN", "program": "dft", "known_error": "In our tests on 21 metals, its reflectance near 633 nm missed the measured one by 4 percentage points in the median, but by 19 to 28 in copper, TiN and AuAl₂, and in an earlier test by 38 in VN."}, "notes": ["The spectrum is that of independent particles, without local fields or spin–orbit coupling. The free electrons' damping isn't calculated, but taken as 0.1 eV. The transitions between bands are smeared by 0.1 eV, and their lifetimes, which would smooth peaks and dips, are left out.", "A reflectance is a flat surface's at normal incidence, and the colour is that of its mirror reflection in daylight. They and ε are means over polarisations. The film is free-standing and has that mean ε, and the sunlight is AM1.5G. The sphere is far smaller than the wavelength, and a value for a range is a mean over photon energy. The dip is the lowest clear local minimum from 390 to 750 nm, and its place is only rough.", "r²SCAN puts the filled d bands of Au too high, so any transitions from them begin too low, in a true metal by some tenths of an eV.", "The lowest plasmon is taken as the first energy at which ε₁ rises through zero with an ε₂ under 2, or under 5 if that zero is sharp. The strongest peak of energy loss can lie far higher. Over 8 eV ε₁ often grazes zero, so the plasmon can be many eV wide, and another zero could have counted. Its energy hasn't been tested against measurement."], "structure": {"cell": {"a": 3.527, "c": 5.649}, "sites": [["Sc", "1a", 0, 0, 0], ["Pt", "1b", 0.5, 0.5, 0.2281], ["Au", "1a", 0, 0, 0.4886], ["Au", "1b", 0.5, 0.5, 0.7304]], "relaxed_in": "r²SCAN", "starting_structure": "a calculated one from the Alexandria database"}, "values": {"unscreened_plasma_energy_of_free_electrons_eV": 5.06, "least_unscreened_plasma_energy_over_polarisations_eV": 4.32, "polarisation_of_plasmon_and_onset": "across c", "lowest_plasmon_eV": 10.29, "interband_onset_eV": 0.56, "reflectance_percent": {"450 nm": 49, "550 nm": 51, "633 nm": 44, "650 nm": 43}, "permittivity_at_633_nm": {"ε1": 14, "ε2": 15}, "dip_in_reflectance": {"wavelength_nm": 690, "reflectance_percent": 41}, "interband_ε2": {"0.5 eV": 0.31, "0.75 eV": 5.8, "1 eV": 12, "1.25 eV": 16, "1.5 eV": 15, "2 eV": 16, "3 eV": 18, "5 eV": 10}, "colour_CIELAB": {"L*": 76, "a*": -5, "b*": 0, "C*": 5}, "sunlight_absorbed_by_an_opaque_piece_percent": 50, "daylight_through_a_10_nm_film_percent": 20, "width_of_hyperbolic_range_eV": 0.0, "absorption_of_a_small_sphere_in_water_um2_per_um3": {"400 to 700 nm": 10, "700 to 1350 nm": 6.7}, "mean_interband_ε2_from_800_to_2500_nm": 11}, "ground_state": {"method": "r²SCAN", "program": "dft", "energy_above_hull_meV_per_atom": 68, "magnetic_order": "none"}, "notes_on_the_results": {"notes": ["The free electrons' plasma energy is 5.06 eV (5.4 across c and 4.3 along c). The plasmon is given for light polarised across c, where the crystal conducts best. That polarisation's ε₁ first rises through zero at 1.01 eV, but with an ε₂ of 12 that is too damped to count as a plasmon. The lowest zero that is sharp, or has little loss, is the plasmon at 10.29 eV.", "Up to 8 eV, the mean ε₂ of the transitions between bands has local peaks of 17 at 1.4 eV, 24 at 2.3 eV and 18 at 3.6 eV. For light polarised across c, the ε₂ of the transitions between bands first reaches 1 at 0.56 eV. A clear window, in which it stays under 1 just above the plasmon, is looked for only where the plasmon lies under 5 eV.", "At 633 nm, depending on the polarisation, it reflects 42% across c and 49% along c, a contrast of 7 points.", "Between 0.5 and 5 eV, a small sphere of it in water absorbs with its most prominent peak at 3.16 eV, where its cross-section for each volume is 21 μm² per μm³ and ε is −1.8 + 12i for the polarisation that absorbs most. By 5 eV that cross-section has risen further, to 50. The sphere's plasmon needs ε₁ near −3.5 and a small ε₂.", "From 2.80 eV to 3.21 eV, ε₁ is negative for one polarisation and positive for another, and that is the widest of several such stretches. But to count as hyperbolic it has to be larger in size than ε₂ in both, and no such range is 0.05 eV wide. Within that stretch it comes nearest at 2.93 eV, where ε is 4.5 + 19i across c and −4.8 + 21i along c."]}, "run_times": {"this_property": ["r²SCAN single point with independent-particle optics (4 atoms, 810 k-points, 405-point k-mesh for the optics, 67 bands, k·p interpolation between the k-points): 49 s on 4 vCPUs (Intel Xeon)."]}}